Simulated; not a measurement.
{"formula": "CsCN7", "space_group": "P2_12_12_1", "property": "spin–orbit splittings at the band edges", "method": {"name": "r²SCAN with spin–orbit coupling", "program": "dft", "known_error": "In our tests on 11 semiconductors with no atom heavier than tellurium, r²SCAN's split-off energies were typically 5% under the measured ones (in Carrier and Wei, arXiv:cond-mat/0403409), while its gaps are usually too narrow, and its spin splittings have had only one test against measurement (Sakano et al., arXiv:1205.3005)."}, "notes": ["The bands, and so the gap, were made self-consistent with spin–orbit coupling, with no atom moved.", "Coordinates of k are in the reciprocal axes of the conventional cell.", "The remaining notes are on the crystal's structure and ground state.", "The gap in r²SCAN is typically 20 to 30% too narrow, by our tests."], "values": {"r²SCAN_gap_without_the_coupling_eV": 3.65, "r²SCAN_gap_with_the_coupling_eV": 3.65, "valence_top_at": "zone-boundary point k = (0.5, 0, 0)", "conduction_bottom_at": "zone-boundary point k = (0, 0.5, 0)", "valence_spin_splitting_meV": 0, "conduction_spin_splitting_meV": 0}, "structure": {"cell": {"a": 4.32, "b": 7.229, "c": 18.715}, "sites": [["Cs", "4a", 0.0808, 0.1415, 0.1723], ["C", "4a", 0.1746, 0.8425, 0.887], ["N", "4a", 0.0409, 0.0413, 0.4761], ["N", "4a", 0.0439, 0.4273, 0.9874], ["N", "4a", 0.0462, 0.0018, 0.8663], ["N", "4a", 0.0767, 0.6974, 0.8495], ["N", "4a", 0.1087, 0.1801, 0.4416], ["N", "4a", 0.1259, 0.2712, 0.6968], ["N", "4a", 0.1442, 0.4505, 0.6868]], "relaxed_in": "r²SCAN", "starting_structure": "a measured one from the Crystallography Open Database"}, "ground_state": {"method": "r²SCAN", "program": "dft", "energy_above_hull_meV_per_atom": 363, "magnetic_order": "none"}, "notes_on_the_results": {"notes": ["Without the coupling, neither edge is a threefold level that lies clear of the other bands, so no split-off energy is given.", "Spins at the valence edge: the band's two branches lie within 1 meV of each other. At the zone-boundary point k = (0.5, 0, 0) the level is fourfold, or nearly, so no one linear coefficient describes it.", "Spins at the conduction edge: the band's two branches lie within 1 meV of each other. At the zone-boundary point k = (0, 0.5, 0) the level is fourfold, or nearly, so no one linear coefficient describes it."]}, "run_times": {"this_property": ["r²SCAN+SOC single point with band energies (36 atoms, 16 k-points, with a search for the band edges over many further k-points): 5.6 min on 16 vCPUs (AMD EPYC)."]}}